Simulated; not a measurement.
{"formula": "Y2SnSe4", "space_group": "Cmcm", "property": "spin–orbit splittings at the band edges", "method": {"name": "r²SCAN with spin–orbit coupling", "program": "dft", "known_error": "In our tests on 11 semiconductors with no atom heavier than tellurium, r²SCAN's split-off energies were typically 5% under the measured ones (in Carrier and Wei, arXiv:cond-mat/0403409), while its gaps are usually too narrow, and its spin splittings have had only one test against measurement (Sakano et al., arXiv:1205.3005)."}, "notes": ["The bands, and so the gap, were made self-consistent with spin–orbit coupling, with no atom moved.", "The crystal has an inversion, which with time reversal keeps every level twofold, so no band's spins are split.", "Coordinates of k are in the reciprocal axes of the conventional cell.", "The remaining notes are on the crystal's structure and ground state.", "The gap in r²SCAN+rVV10 is typically 20 to 30% too narrow, by our tests."], "structure": {"cell": {"a": 4.073, "b": 13.429, "c": 13.965}, "sites": [["Y", "8f", 0, 0.3629, 0.066], ["Sn", "4c", 0, 0.1016, 0.25], ["Se", "4a", 0, 0, 0], ["Se", "4c", 0, 0.455, 0.25], ["Se", "8f", 0, 0.2711, 0.6174]], "relaxed_in": "r²SCAN+rVV10", "starting_structure": "a calculated one from the Alexandria database"}, "values": {"r²SCAN_gap_without_the_coupling_eV": 1.2, "r²SCAN_gap_with_the_coupling_eV": 1.18, "valence_top_at": "Γ", "conduction_bottom_at": "zone-boundary point k = (0, 1, 0)", "valence_spin_splitting_meV": 0, "valence_spin_splitting_coefficient_α_eV_Å": 0, "conduction_spin_splitting_meV": 0, "conduction_spin_splitting_coefficient_α_eV_Å": 0}, "ground_state": {"method": "r²SCAN+rVV10", "program": "dft", "energy_above_hull_meV_per_atom": 38, "magnetic_order": "none"}, "notes_on_the_results": {"notes": ["Without the coupling, neither edge is a threefold level that lies clear of the other bands, so no split-off energy is given."]}, "run_times": {"this_property": ["r²SCAN single point, 2 runs (14 atoms): 17 s (24 k-points) and 26 s (96 k-points) on 4 vCPUs (Intel Xeon).", "r²SCAN single point with band energies (14 atoms, 24 k-points, bands at 60 k-points): 9 s on 16 vCPUs (AMD EPYC).", "r²SCAN single point with band energies, 2 runs (14 atoms, 24 k-points): 13 s (bands at 10 k-points) and 21 s (bands at 11 k-points) on 4 vCPUs.", "r²SCAN+SOC single point with band energies (14 atoms, 24 k-points, with a search for the band edges over many further k-points): 17 s on 16 vCPUs (AMD EPYC).", "Together these used 12 vCPU-minutes."]}}